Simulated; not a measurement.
{"formula": "CsSb(PO4)2", "space_group": "P-3", "property": "phonon spectrum", "method": {"name": "harmonic phonons by finite displacements in r²SCAN", "program": "The DFT code for the forces and phonopy 4.13 for the interpolation, with our own scripts for the force constants and sums", "known_error": "In our tests of r²SCAN on insulators without moments, the highest optical frequency at Γ, without any longitudinal shift, was typically 1.3% from the measured one (91 crystals) and the entropy at 298 K 1.2% (62), with nine in ten within about 6 and 4%, but one soft polar mode was 30% too low."}, "notes": ["The force constants are from frozen waves at 4 distinct wavevectors, on a superlattice that is at least 9 Å across.", "The LO–TO splitting is from Born charges and ε∞ found by perturbation theory with r²SCAN.", "The optical frequencies at Γ are without the shift of the longitudinal modes.", "On a superlattice under 10 Å across the displacements may be off by 5% or more, since it has few of the long waves on which they rest.", "The sums over the modes are given whether or not the crystal survives to each temperature, and leave out anharmonicity and thermal expansion.", "An instability between the calculated wavevectors could be missed, as could a weak one to a uniform strain.", "The Debye temperature is that of a Debye spectrum with the same mean frequency, and can lie far from the usual one, which rests on the sound waves.", "The dispersion's lines are in the reciprocal axes of the conventional cell, and run from Γ up to the wave that doubles the primitive cell. A point with * is interpolated, which is least sure for the lowest branches, and can make a real mode imaginary. At ζ = 0 the longitudinal modes have their shift for that direction. On a superlattice under 10 Å across, a low mode with * can be off by half or more, as one was in our test of HfVGe.", "The values leave out spin–orbit coupling.", "The remaining notes are on the crystal's structure and ground state.", "The gap in r²SCAN is typically 20 to 30% too narrow, by our tests."], "structure": {"cell": {"a": 4.851, "c": 9.269}, "sites": [["Cs", "1a", 0, 0, 0], ["Sb", "1b", 0, 0, 0.5], ["P", "2d", "1/3", "2/3", 0.3123], ["O", "2d", "1/3", "2/3", 0.1528], ["O", "6g", 0.0551, 0.3498, 0.3745]], "relaxed_in": "r²SCAN", "starting_structure": "a measured one from the Crystallography Open Database"}, "values": {"has_imaginary_modes": false, "highest_frequency_cm-1": 1281, "optical_frequencies_at_gamma_cm-1": [57, 57, 65, 129, 129, 157, 157, 231, 231, 238, 261, 280, 280, 373, 414, 414, 432, 432, 436, 500, 510, 617, 617, 622, 622, 916, 916, 963, 963, 1010, 1020, 1218, 1279], "highest_longitudinal_frequency_at_gamma_cm-1": 1281, "frequencies_at_zone_boundary_cm-1": {"A": [35, 35, 44, 46, 46, 69, 128, 128, 159, 159, 229, 229, 239, 272, 281, 281, 373, 414, 414, 432, 432, 439, 510, 518, 617, 617, 622, 622, 916, 916, 963, 963, 1020, 1027, 1279, 1281], "M": [39, 50, 66, 82, 105, 143, 160, 165, 171, 189, 212, 236, 240, 274, 280, 287, 375, 394, 412, 419, 425, 449, 495, 496, 604, 637, 638, 659, 919, 965, 974, 992, 1008, 1109, 1223, 1224], "L": [47, 51, 70, 83, 105, 143, 156, 165, 172, 183, 214, 236, 238, 272, 283, 288, 375, 393, 413, 420, 422, 453, 494, 496, 604, 635, 638, 660, 919, 965, 975, 992, 1007, 1106, 1223, 1225]}, "dispersion_cm-1": {"(ζ, 0, 0)": {"ζ = 0": [0, 0, 0, 57, 63, 65, 129, 129, 157, 163, 231, 231, 238, 261, 280, 327, 373, 414, 429, 432, 432, 436, 500, 510, 617, 617, 622, 641, 916, 916, 963, 1010, 1020, 1082, 1218, 1279], "ζ = 1/4*": [41, 47, 52, 63, 80, 112, 137, 150, 168, 182, 214, 233, 251, 254, 286, 305, 384, 405, 411, 422, 431, 441, 490, 507, 609, 627, 640, 647, 917, 947, 965, 1002, 1011, 1098, 1218, 1254], "ζ = 1/2": [39, 50, 66, 82, 105, 143, 160, 165, 171, 189, 212, 236, 240, 274, 280, 287, 375, 394, 412, 419, 425, 449, 495, 496, 604, 637, 638, 659, 919, 965, 974, 992, 1008, 1109, 1223, 1224]}, "(ζ, ζ, 0)": {"ζ = 0": [0, 0, 0, 57, 63, 65, 129, 129, 157, 163, 231, 231, 238, 261, 280, 327, 373, 414, 429, 432, 432, 436, 500, 510, 617, 617, 622, 641, 916, 916, 963, 1010, 1020, 1082, 1218, 1279], "ζ = 1/3*": [34, 63, 63, 82, 150, 150, 158, 158, 189, 200, 200, 208, 261, 262, 262, 284, 403, 406, 406, 421, 421, 424, 494, 494, 600, 635, 653, 653, 952, 952, 967, 1000, 1000, 1106, 1221, 1221], "ζ = 1/2": [39, 50, 66, 82, 105, 143, 160, 165, 171, 189, 212, 236, 240, 274, 280, 287, 375, 394, 412, 419, 425, 449, 495, 496, 604, 637, 638, 659, 919, 965, 974, 992, 1008, 1109, 1223, 1224]}, "(0, 0, ζ)": {"ζ = 0": [0, 0, 0, 57, 57, 84, 129, 129, 157, 157, 231, 231, 238, 272, 280, 280, 373, 414, 414, 432, 432, 439, 510, 518, 617, 617, 622, 622, 916, 916, 963, 963, 1020, 1027, 1279, 1281], "ζ = 1/4*": [21, 21, 27, 53, 53, 78, 129, 129, 158, 158, 230, 230, 239, 272, 281, 281, 373, 414, 414, 432, 432, 439, 510, 518, 617, 617, 622, 622, 916, 916, 963, 963, 1020, 1027, 1279, 1281], "ζ = 1/2": [35, 35, 44, 46, 46, 69, 128, 128, 159, 159, 229, 229, 239, 272, 281, 281, 373, 414, 414, 432, 432, 439, 510, 518, 617, 617, 622, 622, 916, 916, 963, 963, 1020, 1027, 1279, 1281]}}, "density_of_states": {"bin_width_cm-1": 100, "percent_of_modes": [13, 15, 16, 5, 16, 2, 11, 0, 0, 10, 5, 1, 6]}, "mean_frequency_cm-1": 474, "mean_frequency_by_element_cm-1": {"Cs": 56, "Sb": 243, "P": 641, "O": 513}, "debye_temperature_of_the_mean_frequency_K": 909, "widest_gap_cm-1": 256, "branch_groups": [{"branches": 16, "range_cm-1": [0, 327], "kinetic_energy_percent": {"O": 56, "Cs": 19, "Sb": 15, "P": 10}}, {"branches": 6, "range_cm-1": [373, 453], "kinetic_energy_percent": {"O": 84}}, {"branches": 2, "range_cm-1": [489, 518], "kinetic_energy_percent": {"O": 78, "P": 21}}, {"branches": 4, "range_cm-1": [598, 660], "kinetic_energy_percent": {"O": 62, "P": 33}}, {"branches": 6, "range_cm-1": [916, 1109], "kinetic_energy_percent": {"O": 78, "P": 21}}, {"branches": 2, "range_cm-1": [1218, 1281], "kinetic_energy_percent": {"O": 59, "P": 41}}], "zero_point_energy_meV_per_atom": 88.1, "vibrational_free_energy_meV_per_atom": {"50 K": 88, "100 K": 85, "200 K": 75, "298 K": 59, "600 K": -23, "1000 K": -184}, "vibrational_entropy_J_per_K_mol_atoms": {"50 K": 2.3, "100 K": 6.1, "200 K": 13.1, "298 K": 19.1, "600 K": 32.6, "1000 K": 44.2}, "isochoric_heat_capacity_J_per_K_mol_atoms": {"50 K": 3.6, "100 K": 7.5, "200 K": 13.1, "298 K": 16.6, "600 K": 21.6, "1000 K": 23.6}, "isochoric_specific_heat_at_298_K_J_per_g_K": 0.448, "mean_on_site_force_constant_N_per_m": {"Cs": 28, "Sb": 633, "P": 1000, "O": 355}, "rms_displacement_along_one_axis_at_298_K_Å": {"Cs": 0.145, "Sb": 0.077, "P": 0.081, "O": 0.106}, "rms_displacement_along_one_axis_at_0_K_Å": {"Cs": 0.049, "Sb": 0.032, "P": 0.04, "O": 0.06}, "rms_displacement_by_axis_at_298_K_Å": {"Cs": {"c": 0.161, "perpendicular to c": 0.136}, "Sb": {"c": 0.097, "perpendicular to c": 0.065}, "P": {"c": 0.09, "perpendicular to c": 0.076}, "O": {"c": 0.119, "perpendicular to c": 0.099}}}, "ground_state": {"method": "r²SCAN", "program": "dft", "energy_above_hull_meV_per_atom": 0, "magnetic_order": "none"}, "notes_on_the_results": {"notes": ["The zone's boundary is listed only where a wave doubles the cell. The softest mode there has 41% of its kinetic energy on Sb, 40% on O and 19% on P, and moves the atoms mostly perpendicular to c."]}, "run_times": {"this_property": ["r²SCAN single point, 15 runs (12 atoms, 72 k-points): 12 to 22 s each on 4 vCPUs (AMD EPYC), summing to 5.0 min.", "r²SCAN single point, 45 runs (24 atoms, 36 k-points): 8 to 12 s each on 16 vCPUs (AMD EPYC), summing to 7.2 min.", "r²SCAN DFPT permittivity and Born charges with their ground state (12 atoms, 75 k-points, further k-points of its own for the field's response): 12 s on 16 vCPUs (AMD EPYC).", "phonopy, phonon spectrum and thermal properties from given force constants (12 atoms): 5 s on 4 vCPUs (AMD EPYC).", "phonopy, phonon density of states from given force constants (12 atoms): 3 s on 4 vCPUs (AMD EPYC).", "phonopy, phonon dispersion from given force constants (12 atoms): 2 s on 4 vCPUs (AMD EPYC).", "Together these used 2.3 vCPU-hours."]}}